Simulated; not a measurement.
{"formula": "TaHSeS", "space_group": "R3m", "property": "orbital make-up of the electronic states", "method": {"name": "r²SCAN+rVV10, with Löwdin's projections of the states", "program": "our DFT code", "known_error": "In our tests on 61 crystals, our DFT code and VASP agreed within 0.05 eV on a centre and 1 point on a share nine times in ten, but another choice of orbitals often changes a share by 10 to 60% of itself, and typically moves a centre by 0.1 eV, or by 0.3 for an early metal's d and 0.7 for a metal's p."}, "notes": ["Our DFT code projects the states on free atoms' orbitals, made orthogonal by Löwdin's method, and our own script averages over energy, so counts and shares are approximate.", "A shell's centre is the mean energy of the middle 80% of its filled states, over all its element's atoms, and its marks are the means around their 10% and 90% points. Its count includes its share of the bonds, so a formally empty shell has one too.", "Energies are from the valence-band top, and states are counted down to −12 eV, or −17 for Ta 5d, Se 4p and S 3p. A shell may have gaps between its marks, so its centre is a mean and needn't be a level. Weight in a distant band can pull a mark far out, and the centre too.", "The shares of the highest filled and the lowest empty state are means over any states that are degenerate with them. Those within 0.3 eV can differ, since a flatter band nearby can outweigh that state.", "The rest of the states lies in shells that aren't named, such as most elements' outer s, or in no orbital, as between the atoms. Most metals' empty p shells aren't projected on, so their neighbours' counts and shares take in part of that weight.", "These states are calculated without spin–orbit coupling, which would split Se 4p and Ta 5d.", "The remaining notes are on the crystal's structure and ground state.", "The gap in r²SCAN+rVV10 is typically 20 to 30% too narrow, by our tests.", "With spin–orbit coupling a gap in r²SCAN+rVV10 is usually too narrow, so it needn't be nearer the real one than the gap without."], "values": {"filled_shells": {"Ta 5d": {"electrons_per_atom": 3.8, "centre_eV": null, "lower_mark_eV": null, "upper_mark_eV": -1.2}, "H 1s": {"electrons_per_atom": 1.0, "centre_eV": -6.3, "lower_mark_eV": -7.4, "upper_mark_eV": -2.4}, "Se 4p": {"electrons_per_atom": 4.3, "centre_eV": -2.53, "lower_mark_eV": -5.2, "upper_mark_eV": -1.0}, "S 3p": {"electrons_per_atom": 4.4, "centre_eV": -2.85, "lower_mark_eV": -5.2, "upper_mark_eV": -1.1}}, "shares_within_0.3_eV_of_the_valence_band_top_percent": {"Se 4p": 38, "S 3p": 30, "Ta 5d": 17, "H 1s": 11, "the rest": 5}, "shares_within_0.3_eV_of_the_conduction_band_bottom_percent": {"Ta 5d": 60, "Se 4p": 18, "S 3p": 12, "H 1s": 1, "the rest": 8}, "shares_of_the_highest_filled_state_percent": {"Se 4p": 37, "S 3p": 29, "Ta 5d": 15, "H 1s": 14, "the rest": 4}, "shares_of_the_lowest_empty_state_percent": {"Ta 5d": 58, "Se 4p": 21, "S 3p": 14, "H 1s": 1, "the rest": 6}}, "structure": {"cell": {"a": 3.373, "c": 19.578}, "sites": [["Ta", "3a", 0, 0, 0], ["H", "3a", 0, 0, 0.3365], ["Se", "3a", 0, 0, 0.7574], ["S", "3a", 0, 0, 0.5852]], "relaxed_in": "r²SCAN+rVV10", "starting_structure": "a calculated one from the Alexandria database"}, "ground_state": {"method": "r²SCAN+rVV10", "program": "our DFT code", "energy_above_hull_meV_per_atom": 1, "magnetic_order": "none"}, "notes_on_the_results": {"notes": ["Part of Ta 5d lies far down, among the s bands, which pull its lower mark down to −9.8 eV, and can pull its centre too, which comes out at −3.80 eV, so neither is given as a value."]}, "run_times": {"this_property": ["Our DFT code, r²SCAN+rVV10 single point with density of states (4 atoms, 9×9×9 k-mesh, 19×19×19 k-mesh for the density of states): 9 s on 16 vCPUs (AMD EPYC)."]}}